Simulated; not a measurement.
{"formula": "PdCrSnO6", "space_group": "P4_2nm", "property": "phonon spectrum", "method": {"name": "harmonic phonons by finite displacements in r²SCAN", "program": "The DFT code for the forces and phonopy 4.13 for the interpolation, with our own scripts for the force constants and sums", "known_error": "In our tests of r²SCAN on magnetic insulators, mostly with a U, the highest optical frequency at Γ, without any longitudinal shift, was typically 1% from the measured one and at worst 35% (17 crystals), and the entropy, which lacks the spins' part, up to 22% too low (4)."}, "notes": ["The force constants are from frozen waves at 7 distinct wavevectors, on a superlattice that is at least 12 Å across.", "The LO–TO splitting is from Born charges and ε∞ found by perturbation theory with PBEsol+U, on the crystal as relaxed in PBEsol+U, with a U of 2.8 eV on Cr, so the longitudinal modes and the highest frequency are less sure than the rest.", "The sums over the modes are given whether or not the crystal survives to each temperature, and leave out anharmonicity, thermal expansion and the spins' part.", "An instability between the calculated wavevectors could be missed, as could a weak one to a uniform strain.", "The Debye temperature is that of a Debye spectrum with the same mean frequency, and can lie far from the usual one, which rests on the sound waves.", "The dispersion's lines are in the reciprocal axes of the conventional cell, and run from Γ up to the wave that doubles the primitive cell. A point with * is interpolated, which is least sure for the lowest branches, and can make a real mode imaginary. At ζ = 0 the longitudinal modes have their shift for that direction.", "The values leave out spin–orbit coupling.", "The remaining notes are on the crystal's structure and ground state.", "r²SCAN can choose the wrong magnetic order, or give one to a crystal that really has none."], "caution": "Some of these results are doubtful; see the notes after them.", "structure": {"cell": {"a": 4.562, "c": 9.26}, "sites": [["Pd", "2a", 0, 0, 0], ["Cr", "2a", 0, 0, 0.3348], ["Sn", "2a", 0, 0, 0.6662], ["O", "4c", 0.185, 0.185, 0.1728], ["O", "4c", 0.1931, 0.1931, 0.4927], ["O", "4c", 0.2049, 0.2049, 0.8359]], "relaxed_in": "r²SCAN", "starting_structure": "a calculated one from the Alexandria database"}, "values": {"has_imaginary_modes": false, "highest_frequency_cm-1": 760, "optical_frequencies_at_gamma_cm-1": [106, 106, 113, 161, 161, 186, 195, 195, 206, 254, 258, 258, 258, 273, 273, 281, 282, 282, 315, 320, 320, 321, 332, 332, 360, 369, 376, 412, 412, 487, 487, 533, 540, 542, 542, 556, 556, 570, 580, 593, 593, 604, 626, 636, 653, 653, 661, 722, 734, 746, 759], "frequencies_at_zone_boundary_cm-1": {"Z": [55, 55, 75, 75, 146, 146, 156, 156, 166, 166, 209, 209, 241, 241, 249, 249, 273, 273, 283, 283, 292, 292, 313, 313, 337, 337, 365, 365, 370, 370, 410, 410, 492, 492, 542, 542, 548, 548, 554, 554, 588, 588, 599, 599, 627, 627, 652, 652, 658, 658, 728, 728, 754, 754], "A": [96, 96, 119, 119, 160, 160, 179, 184, 220, 226, 226, 227, 230, 230, 232, 240, 247, 248, 259, 259, 282, 282, 296, 310, 330, 330, 362, 374, 395, 395, 417, 417, 503, 503, 515, 539, 545, 545, 557, 557, 557, 572, 575, 587, 602, 602, 661, 661, 679, 706, 719, 735, 745, 748], "M": [96, 96, 113, 113, 143, 143, 191, 191, 192, 192, 224, 224, 229, 229, 247, 247, 269, 269, 275, 275, 286, 286, 304, 304, 331, 331, 351, 351, 381, 381, 433, 433, 499, 499, 533, 533, 544, 544, 561, 561, 565, 565, 581, 581, 596, 596, 662, 662, 693, 693, 725, 725, 747, 747], "X": [123, 123, 146, 146, 163, 163, 174, 174, 185, 185, 201, 201, 218, 218, 245, 245, 267, 267, 283, 283, 296, 296, 316, 316, 342, 342, 357, 357, 376, 376, 441, 441, 516, 516, 526, 526, 540, 540, 570, 570, 581, 581, 598, 598, 633, 633, 662, 662, 692, 692, 715, 715, 752, 752], "R": [130, 130, 149, 149, 153, 153, 179, 179, 188, 188, 200, 200, 234, 234, 257, 257, 262, 262, 267, 267, 285, 285, 303, 303, 346, 346, 359, 359, 382, 382, 445, 445, 506, 506, 532, 532, 552, 552, 565, 565, 578, 578, 602, 602, 628, 628, 664, 664, 690, 690, 721, 721, 747, 747]}, "dispersion_cm-1": {"(ζ, 0, 0)": {"ζ = 0": [0, 0, 0, 106, 108, 113, 161, 162, 186, 195, 205, 206, 254, 258, 258, 262, 273, 277, 281, 282, 305, 315, 320, 321, 326, 332, 341, 360, 369, 376, 412, 432, 487, 487, 533, 540, 542, 552, 556, 559, 570, 580, 593, 604, 604, 626, 636, 653, 661, 699, 722, 734, 746, 759], "ζ = 1/4*": [71, 101, 111, 121, 133, 149, 152, 177, 180, 189, 196, 208, 238, 239, 249, 256, 266, 279, 282, 294, 297, 312, 315, 319, 321, 336, 357, 360, 372, 376, 424, 451, 483, 501, 531, 535, 539, 545, 562, 566, 575, 586, 590, 611, 614, 637, 645, 646, 675, 705, 711, 737, 738, 759], "ζ = 1/2": [123, 123, 146, 146, 163, 163, 174, 174, 185, 185, 201, 201, 218, 218, 245, 245, 267, 267, 283, 283, 296, 296, 316, 316, 342, 342, 357, 357, 376, 376, 441, 441, 516, 516, 526, 526, 540, 540, 570, 570, 581, 581, 598, 598, 633, 633, 662, 662, 692, 692, 715, 715, 752, 752]}, "(ζ, ζ, 0)": {"ζ = 0": [0, 0, 0, 106, 108, 113, 161, 162, 186, 195, 205, 206, 254, 258, 258, 262, 273, 277, 281, 282, 305, 315, 320, 321, 326, 332, 341, 360, 369, 376, 412, 432, 487, 487, 533, 540, 542, 552, 556, 559, 570, 580, 593, 604, 604, 626, 636, 653, 661, 699, 722, 734, 746, 759], "ζ = 1/4*": [62, 97, 110, 149, 151, 168, 170, 179, 184, 188, 200, 212, 216, 238, 242, 256, 262, 272, 283, 284, 292, 300, 312, 325, 325, 337, 352, 368, 370, 379, 422, 451, 494, 511, 522, 534, 543, 544, 557, 560, 573, 577, 584, 594, 619, 643, 658, 658, 671, 705, 712, 731, 740, 759], "ζ = 1/2": [96, 96, 113, 113, 143, 143, 191, 191, 192, 192, 224, 224, 229, 229, 247, 247, 269, 269, 275, 275, 286, 286, 304, 304, 331, 331, 351, 351, 381, 381, 433, 433, 499, 499, 533, 533, 544, 544, 561, 561, 565, 565, 581, 581, 596, 596, 662, 662, 693, 693, 725, 725, 747, 747]}, "(0, 0, ζ)": {"ζ = 0": [0, 0, 0, 106, 106, 113, 161, 161, 186, 195, 195, 206, 254, 258, 258, 258, 273, 273, 282, 282, 289, 315, 320, 320, 321, 332, 332, 360, 370, 376, 412, 412, 487, 487, 540, 542, 542, 556, 556, 569, 577, 593, 593, 602, 604, 626, 649, 653, 653, 661, 722, 734, 746, 759], "ζ = 1/4*": [32, 32, 75, 93, 93, 126, 165, 165, 188, 190, 201, 201, 229, 255, 255, 271, 273, 273, 273, 282, 282, 308, 316, 316, 335, 335, 342, 364, 372, 374, 411, 411, 489, 489, 542, 542, 544, 552, 552, 564, 580, 596, 596, 597, 613, 630, 652, 653, 653, 662, 723, 732, 749, 758], "ζ = 1/2": [55, 55, 75, 75, 146, 146, 156, 156, 166, 166, 209, 209, 241, 241, 249, 249, 273, 273, 283, 283, 292, 292, 313, 313, 337, 337, 365, 365, 370, 370, 410, 410, 492, 492, 542, 542, 548, 548, 554, 554, 588, 588, 599, 599, 627, 627, 652, 652, 658, 658, 728, 728, 754, 754]}}, "density_of_states": {"bin_width_cm-1": 40, "percent_of_modes": [0, 1, 3, 6, 9, 7, 9, 9, 6, 6, 2, 2, 4, 9, 9, 4, 5, 5, 6, 0]}, "mean_frequency_cm-1": 401, "mean_frequency_by_element_cm-1": {"Pd": 267, "Cr": 313, "Sn": 205, "O": 471}, "debye_temperature_of_the_mean_frequency_K": 769, "widest_gap_cm-1": 31, "branch_groups": [{"branches": 30, "range_cm-1": [0, 395], "kinetic_energy_percent": {"O": 46, "Sn": 19, "Cr": 18, "Pd": 18}}, {"branches": 2, "range_cm-1": [410, 452], "kinetic_energy_percent": {"O": 94}}, {"branches": 22, "range_cm-1": [483, 760], "kinetic_energy_percent": {"O": 93}}], "zero_point_energy_meV_per_atom": 74.6, "vibrational_free_energy_meV_per_atom": {"50 K": 75, "100 K": 74, "200 K": 67, "298 K": 54, "600 K": -21, "1000 K": -175}, "vibrational_entropy_J_per_K_mol_atoms": {"50 K": 0.6, "100 K": 3.0, "200 K": 9.8, "298 K": 16.1, "600 K": 30.7, "1000 K": 42.7}, "isochoric_heat_capacity_J_per_K_mol_atoms": {"50 K": 1.6, "100 K": 6.1, "200 K": 13.7, "298 K": 18.1, "600 K": 22.8, "1000 K": 24.1}, "isochoric_specific_heat_at_298_K_J_per_g_K": 0.436, "mean_on_site_force_constant_N_per_m": {"Pd": 568, "Cr": 346, "Sn": 401, "O": 241}, "rms_displacement_along_one_axis_at_298_K_Å": {"Pd": 0.049, "Cr": 0.056, "Sn": 0.056, "O": 0.074}, "rms_displacement_along_one_axis_at_0_K_Å": {"Pd": 0.028, "Cr": 0.036, "Sn": 0.03, "O": 0.053}, "rms_displacement_by_axis_at_298_K_Å": {"Pd": {"c": 0.045, "perpendicular to c": 0.05}, "Cr": {"c": 0.05, "perpendicular to c": 0.059}, "Sn": {"c": 0.049, "perpendicular to c": 0.059}, "O": {"c": 0.062, "perpendicular to c": 0.079}}}, "ground_state": {"method": "r²SCAN", "program": "dft", "energy_above_hull_meV_per_atom": 69, "magnetic_order": "antiferromagnetic"}, "notes_on_the_results": {"notes": ["Those differ slightly, which adds to the error of any difference between the runs, and can by itself fail a check.", "The optical frequencies at Γ are without the shift of the longitudinal modes, which takes none above the highest.", "The zone's boundary is listed only where a wave doubles the cell. The softest mode there has 43% of its kinetic energy on Sn, 24% on Pd, 20% on O and 13% on Cr, and moves the atoms mostly perpendicular to c. Sn moves furthest.", "The forces are those of its calculated antiferromagnetic order at 0 K.", "The remaining notes are on the crystal's structure and ground state.", "Without a U, the gap in r²SCAN of a compound with moments on an open d shell can be several times too narrow."]}, "run_times": {"this_property": ["r²SCAN single point, 65 runs (spin-polarised): from 62 s (36 atoms, 256 k-points) to 15 min (72 atoms, 128 k-points) on 16 vCPUs, summing to 4.3 h.", "r²SCAN single point, 43 runs (72 atoms, 128 k-points, spin-polarised): 51 min to 2.0 h each on 16 vCPUs (Intel Xeon), summing to 55 h.", "PBEsol+U single point, 5 runs (36 atoms, 32 k-points, spin-polarised): 24 to 46 s each on 4 vCPUs (AMD EPYC), summing to 3.0 min.", "PBEsol+U single point, 2 runs (36 atoms, spin-polarised): 20 s (128 k-points) and 22 s (100 k-points) on 16 vCPUs (AMD EPYC).", "PBEsol+U search for the lowest filling of the orbitals (36 atoms, 9 k-points, spin-polarised, light settings): 97 s on 4 vCPUs (AMD EPYC).", "PBEsol+U relaxation (36 atoms, 75 k-points, spin-polarised, 6 steps): 31 s on 16 vCPUs (AMD EPYC).", "PBEsol+U single point with band energies, 2 runs (36 atoms, 100 k-points, spin-polarised): 36 s (bands at 20 k-points) and 49 s (bands at 39 k-points) on 16 vCPUs (AMD EPYC).", "PBEsol+U DFPT permittivity and Born charges with their ground state (36 atoms, 100 k-points, further k-points of its own for the field's response, spin-polarised): 2.3 min on 16 vCPUs (AMD EPYC).", "phonopy, phonon spectrum and thermal properties from given force constants (18 atoms): 5 s on 4 vCPUs (Intel Xeon).", "phonopy, phonon density of states from given force constants (18 atoms): 2 s on 4 vCPUs (Intel Xeon).", "phonopy, phonon dispersion from given force constants (18 atoms): 2 s on 4 vCPUs (Intel Xeon).", "Together these used 954 vCPU-hours."]}}